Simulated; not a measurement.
{"formula": "Rb3Bi3NpS8", "space_group": "R-3m", "property": "relaxed structure and formation energy", "method": {"name": "r²SCAN+rVV10", "program": "dft", "known_error": "On compounds of Pa to Cm in our tests, with or without rVV10, it missed over 50 measured formation enthalpies by 0.07 to 0.08 eV per atom and 147 volumes by 2.2% on average. Its competing phases and elements may have used any of our builds."}, "notes": ["A learned potential took the relaxation's first steps, and DFT finished it. No distortion of lower symmetry was looked for, except any that an order of spins or orbitals brings, so the crystal may be unstable against one.", "The values with spin–orbit coupling rest on a further run, with no atom moved and the spins started along c. All the others leave it out. With Pa to Cm we haven't tested the coupling's effect on the formation energy against measurement, and it can differ much between functionals and between programs.", "In our tests the cohesive energies of Th to Cm missed by up to 1 eV per atom.", "Without spin–orbit coupling, which lowers free atoms of Tl, Pb, Bi and Po, the cohesive energy is too high.", "A label such as S1 counts that element's sites, in the structure's order.", "The formation energy is relative to bcc Rb, rhombohedral Bi, α-Np and orthorhombic S₈.", "Our list of phases has no other structure of this formula, so none was compared.", "A partly filled 5f shell has several states in r²SCAN, and a calculation can end in one that is up to 0.1 eV per atom above the lowest, with another gap and another ranking of the magnetic orders.", "The moments on neptunium are the spins alone, without the orbital moment, which opposes the spin and is usually as large or larger. The real moments on neptunium, and their order, may be quite different, or they may vanish.", "Neptunium has no stable isotope, so this crystal is radioactive.", "With spin–orbit coupling a gap in r²SCAN+rVV10 is usually too narrow, so it needn't be nearer the real one than the gap without.", "r²SCAN+rVV10 can choose the wrong magnetic order, or give one to a crystal that really has none."], "caution": "Some of these results are doubtful; see the notes after them.", "values": {"formation_energy_eV_per_atom": -1.124, "energy_above_hull_meV_per_atom": 2, "cohesive_energy_eV_per_atom": 3.77, "band_gap_eV": 1.45, "gap_is_direct": true, "least_direct_gap_eV": 1.45, "density_g_per_cm3": 5.1, "volume_Å3_per_atom": 29.91, "magnetic_order": "antiferromagnetic", "kind_of_order_is_decided_in_this_method": false, "net_moment_μB_per_formula_unit": 0.0, "formation_energy_with_spin_orbit_eV_per_atom": -1.049, "band_gap_with_spin_orbit_eV": 1.08, "dimensions_of_bonding": 3, "is_polar": false, "nearest_neighbours_Å": {"Np–S": 2.71, "Bi–S": 2.83, "Rb–S": 3.3}, "neighbours": {"Rb": "6 S (2 at 3.30 and 4 at 3.32 Å)", "Bi": "6 S at 2.83 Å [BiS₆ octahedron, angles 83 to 97°]", "Np": "6 S at 2.71 Å [NpS₆ octahedron]", "S1": "3 Bi at 2.83 Å and 3 Rb at 3.30 Å", "S2": "1 Np at 2.71 Å, 2 Bi at 2.83 Å and 2 Rb at 3.32 Å"}, "lowest_mixture_of_other_formulas": [{"formula": "Rb2Bi2NpS6", "space_group": "C2/m", "share_of_atoms": 0.733, "formation_energy_eV_per_atom": -1.196, "structure_is_from": "Alexandria"}, {"formula": "RbBiS2", "space_group": "R-3m", "share_of_atoms": 0.267, "formation_energy_eV_per_atom": -0.934, "structure_is_from": "the Materials Project"}], "energy_above_that_mixture_meV_per_atom": 2}, "structure": {"cell": {"a": 8.164, "c": 23.319}, "sites": [["Rb", "9d", 0.5, 0, 0.5], ["Bi", "9e", 0.5, 0, 0], ["Np", "3a", 0, 0, 0], ["S", "6c", 0, 0, 0.2659], ["S", "18h", 0.1599, 0.8401, 0.0642]], "relaxed_in": "r²SCAN+rVV10", "before_relaxation": {"source": "a calculated one from the Alexandria database", "space_group": "R-3m", "cell": {"a": 8.258, "c": 23.631}, "sites": [["Rb", "9d", 0.5, 0, 0.5], ["Bi", "9e", 0.5, 0, 0], ["Np", "3a", 0, 0, 0], ["S", "6c", 0, 0, 0.2666], ["S", "18h", 0.1589, 0.8411, 0.063]]}}, "notes_on_the_results": {"notes": ["The hull is built from a list of measured and predicted phases of these elements, in the same method. Most of those were relaxed by a learned potential and then loosely by DFT, which in a few left the potential's cell as it was. Where a further search of such a phase's structure and magnetic order ended lower and lowers the hull, that result counts.", "Through its 6 S, Bi shares edges with 4 Bi and 2 Np. Through its 6 S, Np shares edges with 6 Bi. That count leaves out Rb.", "The relaxed crystal is itself among the listed phases, one from Alexandria.", "The magnetic order is undecided, since the orders that were compared may have ended in different structures or states.", "Its gap is called direct or indirect in the zone of the magnetic cell, which is twice as large as the crystal's primitive cell and folds its bands. r²SCAN puts the filled 5f levels of neptunium too high and the empty ones too low, so the real gap may be much wider than r²SCAN's.", "Its band edges weren't searched for again with spin–orbit coupling, so its gap with that may be too wide."]}, "run_times": {"relaxation_and_ground_state": ["The learned potential PET-OMat, first guess at the structure, which DFT may not use (15 atoms): 7 s on 4 vCPUs (AMD EPYC).", "r²SCAN+rVV10 single point, 5 runs (15 atoms): from 22 s (25 k-points, light settings) to 72 s (25 k-points, spin-polarised) on 4 vCPUs (AMD EPYC), summing to 3.8 min.", "r²SCAN+rVV10 single point, 5 runs (spin-polarised): from 25 s (30 atoms, 16 k-points, light settings) to 2.4 min (30 atoms, 54 k-points) on 16 vCPUs (AMD EPYC), summing to 4.6 min.", "r²SCAN+rVV10 relaxation, 2 runs (spin-polarised): 92 s (15 atoms, 25 k-points, 6 steps) and 6.4 min (30 atoms, 54 k-points, 4 steps) on 16 vCPUs (AMD EPYC).", "r²SCAN+rVV10 single point with band energies, 3 runs (30 atoms, spin-polarised): from 93 s (8 k-points, bands at 13 k-points) to 3.8 min (54 k-points, bands at 51 k-points) on 16 vCPUs (AMD EPYC), summing to 8.1 min.", "r²SCAN+rVV10+SOC single point with band energies (30 atoms, 8 k-points, bands at 13 k-points): 9.0 min on 16 vCPUs (AMD EPYC).", "Together these used 8.2 vCPU-hours."]}}